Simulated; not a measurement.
{"film": "amorphous In–Ga oxide (In:Ga = 3:1)", "defect": "one added H", "method": "Plane-wave PAW DFT in VASP 6.6.1, with the potentials In_d, Ga_d_GW, Zn, O and H, at 450 eV, in a periodic amorphous cell of about 72 metal atoms, made self-consistent at the one k-point (¼, ¼, ¼). Each run begins with a rough one in PBEsol, which in a charged cell gives a BRMIX warning, as it starts from neutral atoms. Every run is a single point at a structure that r²SCAN relaxed in our DFT code, in a cell that a learned potential had quenched. A defect's structure is a minimum from a search about one site. It needn't be the lowest there, nor its charge the stable one. The cell has one defect for about 100 O, and a uniform background cancels any charge. Its O are matched to the perfect film's by the least movement, which also names any vacant site, and a distance from the defect is from the nearest of that site and its H. r²SCAN and LAK are meta-GGAs, and HSE06 is a screened hybrid. A quadrupole coupling, as NMR sees it, is C_Q = eQV_zz/h, where V_zz is the largest principal value in size of the electric field gradient at the nucleus, with the atoms at rest and no spin. η is that tensor's asymmetry, from 0 to 1, and near 1 the sign of C_Q means little. Q is 2.85783 for ²H, −25.58 for ¹⁷O, 772 for ¹¹⁵In, 107 for ⁷¹Ga and 122 for ⁶⁷Zn, in mb (Pyykkö, Mol. Phys. 116, 1328, 2018), the last good to 8%. The cores are frozen, so their polarisation is left out. The atoms described are any H, any hydroxyl's O, the nearest metal to any H on metal and, where electrons are trapped, the nearby metal or pair of metals whose spheres gain most s electrons in r²SCAN. Beside an H, those must also match the metals that hold the electrons in our DFT code. If that leaves no O or no metal, the most changed one is added, which is that within 4 Å whose 1s level the defect moves most, up or down. In, Ga and Zn count as bonded to O within 2.65, 2.35 and 2.5 Å, and to H within 2.45, 2.2 and 2.25, and H to O within 1.3.", "film's_making": "The film is modelled by 8 cubic, periodic and stoichiometric cells of 180 atoms, with no surface and no hydrogen of their own. A learned potential cooled each from a melt, at 10 K/ps from 1,900 to 700 K, at no pressure. r²SCAN relaxed the cells to zero pressure, though a cube keeps a shear stress of about 1 GPa, and aged them: it put a vacancy (neutral, and +2) or a proton at each O, or a hydride beside each metal atom, relaxed, undid that and relaxed again, and kept any form that was over 0.04 eV lower with no O–O or metal–metal bond. A wider search can still find lower ones. A sputtered or ALD film isn't made so, and its structure may differ.", "known_errors": "Against PySCF's r²SCAN with all electrons in 11 small molecules, the gradients at In, Ga and Zn were on average 10 to 12% too small with the usual potentials, and 2 to 4% with semicore ones, which free the next s and p shells. With either they were about 4% too small at O, and 3% too large at H. In four cells of amorphous InGaZnO₄, semicore potentials raised In's by 10%, Ga's by 9% and Zn's by 4%. No value here is corrected for that. In five defects' cells with the usual potentials, a cutoff of 600 eV or four k-points moved an element's in r²SCAN by under 1% on average. No larger cell was tried, and no second code has repeated a film.", "lab_check": "Against seven measured couplings of Zn, Ga and O in crystalline oxides and hydroxides, r²SCAN's median miss was 20%, which misses our bar of 15%, LAK's 20% and HSE06's 18%. r²SCAN's were 20 to 26% too small at three Ga, 43% at the one Zn, and up to 17% too large at three O. With semicore potentials, which we tried afterwards, its median miss was 18%. We found none at In or H, or in a film.", "series": "Quadrupole couplings: added H atoms in amorphous In–Ga oxide (In:Ga = 3:1)", "cell": {"name": "cell 1, site 148", "atoms_with_no_defect": "In54 Ga18 O108", "side_Å": 13.27, "film's_density_g/cm³": 6.51}, "charge": "−1", "hydrogen_is": "a hydroxyl", "atoms_within_4_Å_of_the_defect_or_described_below,_by_their_numbers_in_this_cell,_xyz_in_Å": "H 180: 0.00 0.00 0.00; O 95: 0.95 0.11 0.14; O 141: -1.24 0.81 -1.88; O 150: -2.08 -0.78 1.00; O 93: -0.69 2.38 0.59; In 40: 1.13 2.23 -0.70; Ga 58: 2.23 -0.70 -1.21; In 37: -0.53 -1.79 2.05; In 0: -2.56 -0.49 -1.03; O 142: 0.72 -1.64 -2.26; O 91: 1.68 0.90 -2.24; O 104: -0.38 0.25 2.92; O 148: 0.05 -3.05 0.37; In 28: -2.04 1.26 1.94; In 30: 2.40 0.24 1.94; O 97: 1.58 -1.78 2.25; O 163: 3.45 0.26 -0.01; In 33: -0.01 0.25 -3.47; O 157: -3.24 1.36 0.08; Ga 63: -0.25 -3.17 -1.49; In 48: -2.05 2.74 -1.02; O 111: -2.05 -2.34 -1.91; O 126: 2.82 -2.36 -0.38; O 172: 1.84 3.19 1.05; Ga 60: 1.90 -3.17 1.00; O 174: -0.21 3.46 -1.96; In 31: 2.88 2.47 3.96", "about_this_form": ["In r²SCAN this form's highest filled level lies over the conduction edge or within 0.3 eV of it, so in a larger cell the band may take its electrons.", "Its H is bonded as at charge +1, and metals nearby trap the two further electrons. Except in Ga-rich films with no In, such forms nearly always lie over their site's form at +1 in HSE06, even with the Fermi level at the conduction edge.", "The film doesn't go back once this defect is undone, so its changes include a lasting rearrangement."], "nuclei": [{"nucleus": "²H of atom 180", "is": "a hydroxyl's H", "neighbours_(and_how_many_O_each_metal_has)": "nearest O at 0.966 and 2.40 Å; its O has Ga at 2.03 Å (6 O), In at 2.29 Å (6 O), In at 2.32 Å (4 O)", "C_Q_MHz": {"r²SCAN": 0.3, "LAK": 0.301, "HSE06": 0.302}, "η": {"r²SCAN": 0.01, "LAK": 0.01, "HSE06": 0.01}}, {"nucleus": "¹⁷O of atom 95", "is": "a hydroxyl's O", "neighbours_(and_how_many_O_each_metal_has)": "Ga at 2.03 Å (6 O), In at 2.29 Å (6 O), In at 2.32 Å (4 O); H at 0.966 Å", "from_the_defect_Å": 0.97, "in_the_perfect_film": "Ga at 2.02 Å (5 O), In at 2.12 Å (5 O), In at 2.12 Å (6 O), In at 2.36 Å (6 O)", "moved_from_there_Å": 3.52, "in_the_perfect_film_in_r²SCAN": {"C_Q_MHz": -2.52, "η": 0.03}, "C_Q_MHz": {"r²SCAN": -6.86, "LAK": -7.15, "HSE06": -6.87}, "η": {"r²SCAN": 0.22, "LAK": 0.21, "HSE06": 0.21}}, {"nucleus": "¹¹⁵In of atom 30", "is": "a metal with a share of the trapped electrons", "neighbours": "O at 2.20, 2.22, 2.32 and 2.45 Å; nearest metal In at 3.05 Å", "from_the_defect_Å": 3.1, "in_the_perfect_film": "O at 2.02, 2.12, 2.16, 2.32 and 2.35 Å; nearest metal In at 3.25 Å", "moved_from_there_Å": 0.11, "s_electrons_gained_in_r²SCAN": 0.15, "in_the_perfect_film_in_r²SCAN": {"C_Q_MHz": -202, "η": 0.76}, "C_Q_MHz": {"r²SCAN": 227, "LAK": 236, "HSE06": 244}, "η": {"r²SCAN": 0.9, "LAK": 0.98, "HSE06": 0.95}}, {"nucleus": "¹¹⁵In of atom 31", "is": "a metal with a share of the trapped electrons", "neighbours": "O at 2.08, 2.10, 2.19, 2.27 and 2.38 Å; nearest metal In at 3.05 Å", "from_the_defect_Å": 5.49, "in_the_perfect_film": "O at 2.09, 2.12, 2.14, 2.14, 2.21 and 2.21 Å; nearest metal In at 3.14 Å", "moved_from_there_Å": 0.31, "s_electrons_gained_in_r²SCAN": 0.05, "in_the_perfect_film_in_r²SCAN": {"C_Q_MHz": 137, "η": 0.4}, "C_Q_MHz": {"r²SCAN": -234, "LAK": -225, "HSE06": -244}, "η": {"r²SCAN": 0.63, "LAK": 0.72, "HSE06": 0.67}}], "other_atoms_within_4_Å": {"columns": "the atom (and its neighbours), its distance from the defect in Å, C_Q in MHz in the perfect film in r²SCAN, the same here in r²SCAN, LAK and HSE06, and η here in r²SCAN", "rows": ["O 141 (In3) 2.40 4.58 4.42 4.04 4.69 0.49", "O 150 (In4) 2.44 3.27 2.75 2.67 2.83 0.78", "O 93 (In4) 2.55 2.59 2.46 2.21 2.63 0.24", "In 40 (6 O) 2.59 -174 -215 -215 -225 0.32", "Ga 58 (6 O, was 5 O) 2.63 16.4 12.7 12.8 13.1 0.19", "In 37 (5 O) 2.78 -157 142 140 -150 0.98", "In 0 (5 O) 2.80 180 -60 -59 -64 0.74", "O 142 (In2Ga2, was InGa2) 2.88 4.56 -1.91 -1.83 -1.95 0.70", "O 91 (In3Ga) 2.95 0.43 1.10 1.10 1.09 0.40", "O 104 (In2Ga) 2.96 5.65 -3.68 -3.53 -3.86 0.94", "O 148 (InGa2) 3.07 5.32 5.02 4.70 5.24 0.73", "In 28 (6 O) 3.08 122 116 112 121 0.80", "O 97 (In2Ga) 3.28 -3.94 4.01 3.70 4.16 0.60", "O 163 (In2Ga) 3.46 -4.25 2.73 2.51 2.85 0.21", "In 33 (6 O) 3.47 233 215 215 226 0.83", "O 157 (In4) 3.51 2.26 1.84 1.75 1.92 0.78", "Ga 63 (5 O) 3.51 -17.8 7.8 7.8 8.0 0.23", "In 48 (6 O) 3.57 -31 -110 -109 -116 0.77", "O 111 (In3Ga) 3.65 2.06 2.25 2.13 2.32 0.37", "O 126 (Ga3) 3.70 3.72 4.85 4.56 5.04 0.41", "O 172 (In3) 3.82 3.48 2.59 2.40 2.81 0.23", "Ga 60 (5 O) 3.83 -14.2 -13.6 -13.8 -14.2 0.11", "O 174 (In3Ga) 3.98 4.03 3.86 3.63 4.05 0.53"]}, "run_times": ["r²SCAN ground state, with core levels and field gradients, in VASP, 2 runs (180 to 181 atoms): 640 to 749 s each on 16 vCPUs (AMD EPYC, Intel Xeon).", "LAK ground state, with core levels and field gradients, in VASP (181 atoms): 875 s on 16 vCPUs (AMD EPYC).", "HSE06 ground state, with core levels and field gradients, in VASP (181 atoms): 3,633 s on 16 vCPUs (AMD EPYC)."]}